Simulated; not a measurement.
{"formula": "CsW2O2F9", "space_group": "P2/c", "property": "orbital make-up of the electronic states", "method": {"name": "r²SCAN, with Löwdin's projections of the states", "program": "our DFT code", "known_error": "In our tests on 61 crystals, our DFT code and VASP agreed within 0.05 eV on a centre and 1 point on a share nine times in ten, but another choice of orbitals often changes a share by 10 to 60% of itself, and typically moves a centre by 0.1 eV, or by 0.3 for an early metal's d and 0.7 for a metal's p."}, "notes": ["Our DFT code projects the states on free atoms' orbitals, made orthogonal by Löwdin's method, and our own script averages over energy, so counts and shares are approximate.", "A shell's centre is the mean energy of the middle 80% of its filled states, over all its element's atoms, and its marks are the means around their 10% and 90% points. Its count includes its share of the bonds, so a formally empty shell has one too.", "What a shell has below the lowest energy that is counted, as in the 2s bands of N, O and F, is left out, so its count can be short.", "Energies are from the valence-band top, and states are counted down to −12 eV, or −17 for Cs 5p. A shell may have gaps between its marks, so its centre is a mean and needn't be a level. Weight in a distant band can pull a mark far out, and the centre too.", "The shares of the highest filled and the lowest empty state are means over any states that are degenerate with them. Those within 0.3 eV can differ, since a flatter band nearby can outweigh that state.", "The rest of the states lies in shells that aren't named, such as most elements' outer s, or in no orbital, as between the atoms. Most metals' empty p shells aren't projected on, so their neighbours' counts and shares take in part of that weight.", "The empty d shell of Cs isn't projected on, so the other atoms' shares take in part of that weight.", "These states are calculated without spin–orbit coupling, which would split Cs 5p and W 5d.", "The remaining notes are on the crystal's structure and ground state.", "In a wide-gap oxide of Ti, V, Nb, Ta, Mo or W, the gap in r²SCAN is typically 0 to 15% below the measured edge of absorption, by our tests."], "values": {"filled_shells": {"Cs 5p": {"electrons_per_atom": 6.0, "centre_eV": -3.56, "lower_mark_eV": -4.4, "upper_mark_eV": -2.4}, "W 5d": {"electrons_per_atom": 2.8, "centre_eV": -3.46, "lower_mark_eV": -4.5, "upper_mark_eV": -1.1}, "O 2p": {"electrons_per_atom": 4.5, "centre_eV": -0.68, "lower_mark_eV": -3.0, "upper_mark_eV": -0.1}, "F 2p": {"electrons_per_atom": 5.5, "centre_eV": -2.09, "lower_mark_eV": -4.1, "upper_mark_eV": -0.6}}, "shares_within_0.3_eV_of_the_valence_band_top_percent": {"O 2p": 51, "F 2p": 42, "W 5d": 5, "the rest": 1}, "shares_within_0.3_eV_of_the_conduction_band_bottom_percent": {"W 5d": 70, "F 2p": 27, "the rest": 4}, "shares_of_the_highest_filled_state_percent": {"O 2p": 49, "F 2p": 46, "W 5d": 4, "the rest": 1}, "shares_of_the_lowest_empty_state_percent": {"W 5d": 69, "F 2p": 26, "the rest": 4}}, "structure": {"cell": {"a": 6.085, "b": 5.627, "c": 14.602, "beta": 109.41}, "sites": [["Cs", "2e", 0, 0.2074, 0.25], ["W", "4g", 0.3536, 0.2423, 0.6021], ["O", "4g", 0.2373, 0.3425, 0.4873], ["F", "2f", 0.5, 0.8877, 0.25], ["F", "4g", 0.1224, 0.34, 0.6525], ["F", "4g", 0.2187, 0.0595, 0.0869], ["F", "4g", 0.3731, 0.1054, 0.9048], ["F", "4g", 0.4739, 0.4892, 0.3418]], "relaxed_in": "r²SCAN", "starting_structure": "a calculated one from the Open Quantum Materials Database"}, "ground_state": {"method": "r²SCAN", "program": "our DFT code", "energy_above_hull_meV_per_atom": 0, "magnetic_order": "none"}, "notes_on_the_results": {"notes": ["Cs 5p nowhere holds most of the states, so it has no band of its own."]}, "run_times": {"this_property": ["Our DFT code, r²SCAN single point with density of states (28 atoms, 60 k-points, 360-point k-mesh for the density of states): 2.4 min on 16 vCPUs (Intel Xeon)."]}}